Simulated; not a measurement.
{"formula": "SrRh2PdGa4", "space_group": "R-3m", "property": "plasma frequency and Fermi velocity", "method": {"name": "r²SCAN", "program": "The DFT code and BoltzTraP2 26.3.1", "known_error": "In our tests on 28 metals, its plasma frequencies missed the measured ones by 13% in the median and were mostly too high, most of all in the magnets Fe and FeSn, at 1.7 and 2.6 times the measured."}, "notes": ["BoltzTraP2 interpolated the bands from 438 irreducible k-points. The sums over the Fermi surface are at 300 K, without spin–orbit coupling. The plasma frequency is Drude's, unscreened. All electrons are taken to have one mean free path λ, which isn't calculated. Correlations that make electrons heavier are left out."], "structure": {"cell": {"a": 4.234, "c": 27.978}, "sites": [["Sr", "3a", 0, 0, 0], ["Rh", "6c", 0, 0, 0.2262], ["Pd", "3b", 0, 0, 0.5], ["Ga", "6c", 0, 0, 0.1314], ["Ga", "6c", 0, 0, 0.4072]], "relaxed_in": "r²SCAN", "starting_structure": "a calculated one from the Alexandria database"}, "values": {"plasma_frequency_eV": 4.42, "rms_fermi_velocity_1e5_m_per_s": 5.75, "resistivity_times_mean_free_path_1e-16_ohm_m2": 17.3, "lowest_plasma_frequency_eV": 1.83, "highest_plasma_frequency_eV": 5.26, "resistivity_times_mean_free_path_along_best_axis_1e-16_ohm_m2": 12.8, "resistivity_times_mean_free_path_along_worst_axis_1e-16_ohm_m2": 59.2}, "ground_state": {"method": "r²SCAN", "program": "dft", "energy_above_hull_meV_per_atom": 93, "magnetic_order": "none"}, "notes_on_the_results": {"notes": ["The plasma frequency is 5.26 eV in the ab plane and 1.83 along c, with a root mean square of 4.42. On their own k-mesh, these sums have 0.41 states per eV and atom at the Fermi level.", "The resistivity times λ is 12.8 × 10⁻¹⁶ Ω m² in the ab plane and 59.2 along c, with a harmonic mean of 17.3."]}, "run_times": {"this_property": ["r²SCAN single point with band energies (8 atoms, 392 k-points, bands at 66 k-points): 18 s on 4 vCPUs (AMD EPYC).", "r²SCAN single point with band energies, 4 runs (8 atoms, 392 k-points): from 7 s (bands at 169 k-points) to 16 s (bands at 320 k-points) on 16 vCPUs, summing to 44 s.", "BoltzTraP2, band interpolation and Boltzmann transport, 3 runs (8 atoms, 5 bands): from 5 s (66 irreducible k-points) to 5 s (438 irreducible k-points) on 4 vCPUs (AMD EPYC), summing to 15 s.", "Together these used 14 vCPU-minutes."]}}